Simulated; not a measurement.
{"formula": "KCoTc2O8", "space_group": "P-3", "property": "orbital make-up of the electronic states", "method": {"name": "r²SCAN+U (U = 2.3 eV on Co), with Löwdin's projections of the states", "program": "our DFT code", "known_error": "In our tests on eleven compounds of Cr to Ni, VASP's U, which acts on other orbitals than our DFT code's, gave the d states 1 to 9 points more of the valence edge, in one made the lowest empty state another band's, and moved the d states' centre up by up to 0.4 eV and the anion's p down by up to 0.6 in the five where those were compared, while another choice of orbitals often changes a share by 10 to 60% of itself."}, "notes": ["Our DFT code projects the states on free atoms' orbitals, made orthogonal by Löwdin's method, and our own script averages over energy, so counts and shares are approximate.", "A shell's centre is the mean energy of the middle 80% of its filled states, over all its element's atoms, and its marks are the means around their 10% and 90% points. Its count includes its share of the bonds, so a formally empty shell has one too.", "What a shell has below the lowest energy that is counted, as in the 2s bands of N, O and F, is left out, so its count can be short.", "Energies are from the Fermi level, and states are counted down to −12 eV, or −17 for K 3p. A shell may have gaps between its marks, so its centre is a mean and needn't be a level. Weight in a distant band can pull a mark far out, and the centre too.", "The U lowers the filled states of the shell that it acts on and raises the empty ones, so these figures depend on its size.", "Densities of states are of both spins, and are converged to about 5%, except beside narrow peaks and in dips. Those at the Fermi level are averaged over about 0.1 eV, so beside a steep edge they take in its tail.", "The empty d shell of K isn't projected on, though those of Ca, Sr and Ba are. So the other atoms' figures take in part of that weight, and can read up to about a fifth higher than they would beside one of those three.", "The rest of the states lies in shells that aren't named, such as most elements' outer s, or in no orbital, as between the atoms. Most metals' empty p shells aren't projected on, so their neighbours' counts and shares take in part of that weight.", "The remaining notes are on the crystal's structure and ground state.", "r²SCAN+U can choose the wrong magnetic order, or give one to a crystal that really has none."], "caution": "The crystal's structure or ground state is in some doubt; see the notes after the results.", "values": {"filled_shells": {"K 3p": {"electrons_per_atom": 6.0, "centre_eV": -14.35, "lower_mark_eV": -14.4, "upper_mark_eV": -14.3}, "Co 3d": {"electrons_per_atom": 7.2, "centre_eV": -4.13, "lower_mark_eV": -7.3, "upper_mark_eV": -2.2}, "Tc 4d": {"electrons_per_atom": 4.3, "centre_eV": -7.38, "lower_mark_eV": -8.3, "upper_mark_eV": -4.1}, "O 2p": {"electrons_per_atom": 4.8, "centre_eV": -5.42, "lower_mark_eV": -8.0, "upper_mark_eV": -3.6}}, "states_at_the_fermi_level_per_eV_per_atom": 0.41, "mean_states_per_eV_per_atom_in_ranges_from_the_fermi_level": {"−1.5 to 0 eV": 0.056, "−0.3 to 0 eV": 0.27, "0 to 0.3 eV": 0.82, "0 to 1.5 eV": 0.44}, "shares_at_the_fermi_level_percent": {"Tc 4d": 47, "O 2p": 43, "Co 3d": 7, "the rest": 4}, "states_at_the_fermi_level_per_eV_per_atom_of_its_element": {"Co 3d": 0.32, "Tc 4d": 1.15, "O 2p": 0.26}}, "structure": {"cell": {"a": 5.4, "c": 7.393}, "sites": [["K", "1a", 0, 0, 0], ["Co", "1b", 0, 0, 0.5], ["Tc", "2d", "1/3", "2/3", 0.2625], ["O", "2d", "1/3", "2/3", 0.03], ["O", "6g", 0.0657, 0.3311, 0.3352]], "relaxed_in": "r²SCAN+U (U = 2.3 eV on Co)", "starting_structure": "a calculated one from the Alexandria database"}, "ground_state": {"method": "r²SCAN+U", "program": "our DFT code", "energy_above_hull_meV_per_atom": 74, "magnetic_order": "ferromagnetic"}, "notes_on_the_results": {"notes": ["Within 1.5 eV of the Fermi level the density of states, per eV and atom and averaged over about 0.1 eV, is highest (1.06) at +0.65 eV. It stays above half of that from +0.53 to +0.78 eV. Unaveraged, it is under 0.002, as in a gap or a very light band, from about −2.08 to −0.33 eV.", "The remaining notes are on the crystal's structure and ground state.", "The Co ions lie on a symmetry axis and, by a rough count from the net moment, may have their d level partly filled. Uniform strains that split it led to no clearly lower state, but no run started from a Jahn–Teller distortion that alternates from ion to ion. So r²SCAN+U could have missed a gap that needs such a distortion, or an order of the orbitals or charges.", "The electrons with a U may settle in several states, and this is the lowest that a search found in this cell.", "The ground state's Fermi level lies about 0.3 eV above a gap of about 1.8 eV, with 1 electron between them for every 12 atoms.", "The crystal comes out as a metal with its U, which suits insulators: a U favours moments, and an order of charges or orbitals that would open a gap can be missed."]}, "run_times": {"this_property": ["Our DFT code, r²SCAN+U single point with density of states (12 atoms, 320 k-points, 1,764-point k-mesh for the density of states, spin-polarised): 70 s on 16 vCPUs (Intel Xeon)."]}}